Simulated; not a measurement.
{"formula": "MnP2O6", "space_group": "C2/c", "property": "shifts of the vibrations at Γ with pressure", "method": {"name": "harmonic modes at Γ, from force constants by displacements in r²SCAN+U, in cells with 2% less and more volume, with the shape and atoms relaxed, in the same magnetic order", "program": "The DFT code, with our own scripts for the modes and their slopes", "known_error": "We haven't tested a magnet's slopes against measurement, but in 14 insulators without moments, half of 62 measured slopes, all under 10 cm⁻¹ per GPa, were met within 0.4."}, "notes": ["A Grüneisen parameter is −d ln ν/d ln V, and a slope is that times the frequency over the bulk modulus, both at zero pressure and 0 K.", "In our tests, two codes' Grüneisen parameters differed by up to 0.15 for lines above 170 cm⁻¹, and mostly by up to 0.4 for those from 90 to 150, and none under 90 was compared. For a line near 90 cm⁻¹ that pressure softens fast, they were −5.9 and −4.4.", "Polar modes are taken at their transverse frequencies.", "The magnetic order lowers the symmetry, and so splits some lines. Their means are given.", "The cell's angles change too, so the axes' changes needn't add up to the volume's.", "The remaining notes are on the crystal's structure and ground state.", "In our tests on oxides of divalent Mn or Ni, the gap in r²SCAN with a U was mostly too narrow, by up to 1.8 eV.", "r²SCAN+U can choose the wrong magnetic order, or give one to a crystal that really has none."], "caution": "Some of these results are doubtful; see the notes after them.", "values": {"highest_mode_slope_cm-1_per_GPa": 6.0, "highest_mode_gruneisen_parameter": 0.25, "least_gruneisen_parameter_of_modes_from_50_cm-1": null, "modes": [{"frequency_cm-1": 52, "symmetry": "Ag", "allowed_in": "Raman", "gruneisen_parameter": null, "slope_cm-1_per_GPa": null, "kinetic_energy_and_motion": "O 94%; bends P₄O₁₂ groups"}, {"frequency_cm-1": 62, "symmetry": "Bg", "allowed_in": "Raman", "gruneisen_parameter": null, "slope_cm-1_per_GPa": null, "kinetic_energy_and_motion": "O 89%; bends P₄O₁₂ groups"}, {"frequency_cm-1": 76, "symmetry": "Bu", "allowed_in": "infrared", "gruneisen_parameter": -0.4, "slope_cm-1_per_GPa": -0.6, "kinetic_energy_and_motion": "O 68%, P 28%"}, {"frequency_cm-1": 80, "symmetry": "Au", "allowed_in": "infrared", "gruneisen_parameter": 1.1, "slope_cm-1_per_GPa": 1.7, "kinetic_energy_and_motion": "O 45%, P 28%, Mn 27%; shifts P₄O₁₂ groups"}, {"frequency_cm-1": 80, "symmetry": "Ag", "allowed_in": "Raman", "gruneisen_parameter": 1.2, "slope_cm-1_per_GPa": 1.7, "kinetic_energy_and_motion": "O 72%, P 26%; turns P₄O₁₂ groups"}, {"frequency_cm-1": 94, "symmetry": "Bg", "allowed_in": "Raman", "gruneisen_parameter": -0.1, "slope_cm-1_per_GPa": -0.2, "kinetic_energy_and_motion": "O 67%, P 26%; turns P₄O₁₂ groups"}, {"frequency_cm-1": 112, "symmetry": "Au", "allowed_in": "infrared", "gruneisen_parameter": 1.3, "slope_cm-1_per_GPa": 2.6, "kinetic_energy_and_motion": "O 57%, P 32%; shifts P₄O₁₂ groups"}, {"frequency_cm-1": 115, "symmetry": "Bg", "allowed_in": "Raman", "gruneisen_parameter": -0.7, "slope_cm-1_per_GPa": -1.4, "kinetic_energy_and_motion": "O 68%, P 18%; turns P₄O₁₂ groups"}, {"frequency_cm-1": 117, "symmetry": "Au", "allowed_in": "infrared", "gruneisen_parameter": -0.2, "slope_cm-1_per_GPa": -0.5, "kinetic_energy_and_motion": "O 62%, Mn 26%; bends P₄O₁₂ groups"}, {"frequency_cm-1": 120, "symmetry": "Bu", "allowed_in": "infrared", "gruneisen_parameter": 0.3, "slope_cm-1_per_GPa": 0.6, "kinetic_energy_and_motion": "Mn 49%, O 38%"}, {"frequency_cm-1": 136, "symmetry": "Bu", "allowed_in": "infrared", "gruneisen_parameter": 0.8, "slope_cm-1_per_GPa": 1.9, "kinetic_energy_and_motion": "O 64%, Mn 30%; bends P₄O₁₂ groups"}, {"frequency_cm-1": 136, "symmetry": "Ag", "allowed_in": "Raman", "gruneisen_parameter": 0.4, "slope_cm-1_per_GPa": 0.9, "kinetic_energy_and_motion": "O 48%, Mn 31%, P 20%; turns P₄O₁₂ groups"}, {"frequency_cm-1": 141, "symmetry": "Bg", "allowed_in": "Raman", "gruneisen_parameter": 1.5, "slope_cm-1_per_GPa": 3.8, "kinetic_energy_and_motion": "Mn 43%, O 38%, P 18%"}, {"frequency_cm-1": 144, "symmetry": "Bu", "allowed_in": "infrared", "gruneisen_parameter": 0.7, "slope_cm-1_per_GPa": 1.8, "kinetic_energy_and_motion": "Mn 57%, O 36%"}, {"frequency_cm-1": 154, "symmetry": "Au", "allowed_in": "infrared", "gruneisen_parameter": 0.2, "slope_cm-1_per_GPa": 0.7, "kinetic_energy_and_motion": "Mn 47%, O 45%"}, {"frequency_cm-1": 157, "symmetry": "Bg", "allowed_in": "Raman", "gruneisen_parameter": 0.3, "slope_cm-1_per_GPa": 0.8, "kinetic_energy_and_motion": "O 57%, Mn 33%; bends P₄O₁₂ groups"}, {"frequency_cm-1": 162, "symmetry": "Ag", "allowed_in": "Raman", "gruneisen_parameter": 0.8, "slope_cm-1_per_GPa": 2.4, "kinetic_energy_and_motion": "O 60%, P 21%, Mn 19%"}, {"frequency_cm-1": 173, "symmetry": "Au", "allowed_in": "infrared", "gruneisen_parameter": -0.14, "slope_cm-1_per_GPa": -0.5, "kinetic_energy_and_motion": "O 58%, Mn 31%"}, {"frequency_cm-1": 177, "symmetry": "Bu", "allowed_in": "infrared", "gruneisen_parameter": 0.28, "slope_cm-1_per_GPa": 0.9, "kinetic_energy_and_motion": "O 51%, Mn 42%"}, {"frequency_cm-1": 177, "symmetry": "Bg", "allowed_in": "Raman", "gruneisen_parameter": 0.74, "slope_cm-1_per_GPa": 2.4, "kinetic_energy_and_motion": "O 65%, Mn 19%, P 16%; bends P₄O₁₂ groups"}, {"frequency_cm-1": 183, "symmetry": "Au", "allowed_in": "infrared", "gruneisen_parameter": 0.36, "slope_cm-1_per_GPa": 1.2, "kinetic_energy_and_motion": "O 64%, Mn 31%; bends P₄O₁₂ groups"}, {"frequency_cm-1": 192, "symmetry": "Ag", "allowed_in": "Raman", "gruneisen_parameter": 1.47, "slope_cm-1_per_GPa": 5.1, "kinetic_energy_and_motion": "O 58%, Mn 29%"}, {"frequency_cm-1": 194, "symmetry": "Bu", "allowed_in": "infrared", "gruneisen_parameter": 1.58, "slope_cm-1_per_GPa": 5.6, "kinetic_energy_and_motion": "Mn 52%, O 39%"}, {"frequency_cm-1": 195, "symmetry": "Bg", "allowed_in": "Raman", "gruneisen_parameter": 2.02, "slope_cm-1_per_GPa": 7.2, "kinetic_energy_and_motion": "O 59%, Mn 31%"}, {"frequency_cm-1": 198, "symmetry": "Ag", "allowed_in": "Raman", "gruneisen_parameter": -0.07, "slope_cm-1_per_GPa": -0.3, "kinetic_energy_and_motion": "O 80%, P 15%; bends P₄O₁₂ groups"}, {"frequency_cm-1": 204, "symmetry": "Bu", "allowed_in": "infrared", "gruneisen_parameter": 0.59, "slope_cm-1_per_GPa": 2.2, "kinetic_energy_and_motion": "Mn 71%, O 26%"}, {"frequency_cm-1": 211, "symmetry": "Ag", "allowed_in": "Raman", "gruneisen_parameter": 0.48, "slope_cm-1_per_GPa": 1.8, "kinetic_energy_and_motion": "O 79%, P 21%; bends P₄O₁₂ groups"}, {"frequency_cm-1": 214, "symmetry": "Au", "allowed_in": "infrared", "gruneisen_parameter": 1.17, "slope_cm-1_per_GPa": 4.6, "kinetic_energy_and_motion": "Mn 77%, O 21%"}, {"frequency_cm-1": 223, "symmetry": "Bu", "allowed_in": "infrared", "gruneisen_parameter": 1.03, "slope_cm-1_per_GPa": 4.2, "kinetic_energy_and_motion": "Mn 71%, O 27%"}, {"frequency_cm-1": 229, "symmetry": "Bg", "allowed_in": "Raman", "gruneisen_parameter": 0.59, "slope_cm-1_per_GPa": 2.5, "kinetic_energy_and_motion": "O 59%, Mn 31%"}, {"frequency_cm-1": 234, "symmetry": "Au", "allowed_in": "infrared", "gruneisen_parameter": 0.65, "slope_cm-1_per_GPa": 2.8, "kinetic_energy_and_motion": "O 58%, Mn 37%"}, {"frequency_cm-1": 243, "symmetry": "Bu", "allowed_in": "infrared", "gruneisen_parameter": 0.49, "slope_cm-1_per_GPa": 2.2, "kinetic_energy_and_motion": "O 70%, Mn 25%; bends P₄O₁₂ groups"}, {"frequency_cm-1": 249, "symmetry": "Au", "allowed_in": "infrared", "gruneisen_parameter": 0.95, "slope_cm-1_per_GPa": 4.3, "kinetic_energy_and_motion": "Mn 47%, O 45%"}, {"frequency_cm-1": 265, "symmetry": "Ag", "allowed_in": "Raman", "gruneisen_parameter": 1.11, "slope_cm-1_per_GPa": 5.4, "kinetic_energy_and_motion": "O 74%, P 19%; bends P₄O₁₂ groups"}, {"frequency_cm-1": 267, "symmetry": "Bg", "allowed_in": "Raman", "gruneisen_parameter": 0.45, "slope_cm-1_per_GPa": 2.2, "kinetic_energy_and_motion": "O 75%, P 19%; bends P₄O₁₂ groups"}, {"frequency_cm-1": 278, "symmetry": "Bu", "allowed_in": "infrared", "gruneisen_parameter": 0.57, "slope_cm-1_per_GPa": 2.9, "kinetic_energy_and_motion": "O 82%; bends P₄O₁₂ groups"}, {"frequency_cm-1": 285, "symmetry": "Au", "allowed_in": "infrared", "gruneisen_parameter": 0.41, "slope_cm-1_per_GPa": 2.1, "kinetic_energy_and_motion": "O 85%; bends P₄O₁₂ groups"}, {"frequency_cm-1": 306, "symmetry": "Bg", "allowed_in": "Raman", "gruneisen_parameter": 0.51, "slope_cm-1_per_GPa": 2.8, "kinetic_energy_and_motion": "O 87%; bends P₄O₁₂ groups"}, {"frequency_cm-1": 312, "symmetry": "Bu", "allowed_in": "infrared", "gruneisen_parameter": 0.82, "slope_cm-1_per_GPa": 4.7, "kinetic_energy_and_motion": "O 92%; bends P₄O₁₂ groups"}, {"frequency_cm-1": 317, "symmetry": "Au", "allowed_in": "infrared", "gruneisen_parameter": 0.76, "slope_cm-1_per_GPa": 4.4, "kinetic_energy_and_motion": "O 88%; bends P₄O₁₂ groups"}, {"frequency_cm-1": 319, "symmetry": "Ag", "allowed_in": "Raman", "gruneisen_parameter": 0.66, "slope_cm-1_per_GPa": 3.8, "kinetic_energy_and_motion": "O 92%; bends P₄O₁₂ groups"}, {"frequency_cm-1": 320, "symmetry": "Au", "allowed_in": "infrared", "gruneisen_parameter": 1.11, "slope_cm-1_per_GPa": 6.5, "kinetic_energy_and_motion": "O 92%; bends P₄O₁₂ groups"}, {"frequency_cm-1": 325, "symmetry": "Bu", "allowed_in": "infrared", "gruneisen_parameter": 0.56, "slope_cm-1_per_GPa": 3.3, "kinetic_energy_and_motion": "O 91%; bends P₄O₁₂ groups"}, {"frequency_cm-1": 330, "symmetry": "Ag", "allowed_in": "Raman", "gruneisen_parameter": 0.31, "slope_cm-1_per_GPa": 1.9, "kinetic_energy_and_motion": "O 91%; bends P₄O₁₂ groups"}, {"frequency_cm-1": 332, "symmetry": "Bg", "allowed_in": "Raman", "gruneisen_parameter": 0.61, "slope_cm-1_per_GPa": 3.7, "kinetic_energy_and_motion": "O 83%; bends P₄O₁₂ groups"}, {"frequency_cm-1": 358, "symmetry": "Bu", "allowed_in": "infrared", "gruneisen_parameter": 0.55, "slope_cm-1_per_GPa": 3.6, "kinetic_energy_and_motion": "O 84%; bends P₄O₁₂ groups"}, {"frequency_cm-1": 360, "symmetry": "Au", "allowed_in": "infrared", "gruneisen_parameter": 0.5, "slope_cm-1_per_GPa": 3.3, "kinetic_energy_and_motion": "O 86%; bends P₄O₁₂ groups"}, {"frequency_cm-1": 372, "symmetry": "Ag", "allowed_in": "Raman", "gruneisen_parameter": 0.39, "slope_cm-1_per_GPa": 2.7, "kinetic_energy_and_motion": "O 81%, P 19%; bends P₄O₁₂ groups"}, {"frequency_cm-1": 376, "symmetry": "Bg", "allowed_in": "Raman", "gruneisen_parameter": 0.46, "slope_cm-1_per_GPa": 3.2, "kinetic_energy_and_motion": "O 78%, P 19%; bends P₄O₁₂ groups"}, {"frequency_cm-1": 385, "symmetry": "Bu", "allowed_in": "infrared", "gruneisen_parameter": 0.58, "slope_cm-1_per_GPa": 4.1, "kinetic_energy_and_motion": "O 84%; bends P₄O₁₂ groups"}, {"frequency_cm-1": 392, "symmetry": "Au", "allowed_in": "infrared", "gruneisen_parameter": 0.54, "slope_cm-1_per_GPa": 3.9, "kinetic_energy_and_motion": "O 90%; bends P₄O₁₂ groups"}, {"frequency_cm-1": 393, "symmetry": "Ag", "allowed_in": "Raman", "gruneisen_parameter": 0.39, "slope_cm-1_per_GPa": 2.8, "kinetic_energy_and_motion": "O 72%, P 25%; bends P₄O₁₂ groups"}, {"frequency_cm-1": 399, "symmetry": "Bg", "allowed_in": "Raman", "gruneisen_parameter": 0.34, "slope_cm-1_per_GPa": 2.5, "kinetic_energy_and_motion": "O 74%, P 25%; bends P₄O₁₂ groups"}, {"frequency_cm-1": 424, "symmetry": "Bg", "allowed_in": "Raman", "gruneisen_parameter": 0.17, "slope_cm-1_per_GPa": 1.3, "kinetic_energy_and_motion": "O 92%; bends P₄O₁₂ groups"}, {"frequency_cm-1": 434, "symmetry": "Ag", "allowed_in": "Raman", "gruneisen_parameter": 0.19, "slope_cm-1_per_GPa": 1.5, "kinetic_energy_and_motion": "O 95%; bends P₄O₁₂ groups"}, {"frequency_cm-1": 443, "symmetry": "Bg", "allowed_in": "Raman", "gruneisen_parameter": 0.12, "slope_cm-1_per_GPa": 1.0, "kinetic_energy_and_motion": "O 54%, P 46%; bends P₄O₁₂ groups"}, {"frequency_cm-1": 445, "symmetry": "Ag", "allowed_in": "Raman", "gruneisen_parameter": 0.22, "slope_cm-1_per_GPa": 1.8, "kinetic_energy_and_motion": "O 54%, P 46%; bends P₄O₁₂ groups"}, {"frequency_cm-1": 452, "symmetry": "Bu", "allowed_in": "infrared", "gruneisen_parameter": 0.18, "slope_cm-1_per_GPa": 1.5, "kinetic_energy_and_motion": "O 56%, P 39%; bends P₄O₁₂ groups"}, {"frequency_cm-1": 453, "symmetry": "Au", "allowed_in": "infrared", "gruneisen_parameter": 0.14, "slope_cm-1_per_GPa": 1.2, "kinetic_energy_and_motion": "O 57%, P 41%; bends P₄O₁₂ groups"}, {"frequency_cm-1": 488, "symmetry": "Bu", "allowed_in": "infrared", "gruneisen_parameter": 0.28, "slope_cm-1_per_GPa": 2.5, "kinetic_energy_and_motion": "O 70%, P 28%; bends P₄O₁₂ groups"}, {"frequency_cm-1": 494, "symmetry": "Ag", "allowed_in": "Raman", "gruneisen_parameter": -0.02, "slope_cm-1_per_GPa": -0.1, "kinetic_energy_and_motion": "O 69%, P 30%; bends P₄O₁₂ groups"}, {"frequency_cm-1": 497, "symmetry": "Au", "allowed_in": "infrared", "gruneisen_parameter": -0.1, "slope_cm-1_per_GPa": -0.9, "kinetic_energy_and_motion": "O 61%, P 37%; bends P₄O₁₂ groups"}, {"frequency_cm-1": 509, "symmetry": "Bu", "allowed_in": "infrared", "gruneisen_parameter": 0.06, "slope_cm-1_per_GPa": 0.6, "kinetic_energy_and_motion": "O 74%, P 25%; bends P₄O₁₂ groups"}, {"frequency_cm-1": 514, "symmetry": "Au", "allowed_in": "infrared", "gruneisen_parameter": 0.51, "slope_cm-1_per_GPa": 4.8, "kinetic_energy_and_motion": "O 94%; bends P₄O₁₂ groups"}, {"frequency_cm-1": 524, "symmetry": "Bg", "allowed_in": "Raman", "gruneisen_parameter": 0.12, "slope_cm-1_per_GPa": 1.1, "kinetic_energy_and_motion": "O 73%, P 25%; bends P₄O₁₂ groups"}, {"frequency_cm-1": 532, "symmetry": "Bu", "allowed_in": "infrared", "gruneisen_parameter": 0.38, "slope_cm-1_per_GPa": 3.7, "kinetic_energy_and_motion": "O 76%, P 23%; bends P₄O₁₂ groups"}, {"frequency_cm-1": 553, "symmetry": "Au", "allowed_in": "infrared", "gruneisen_parameter": 0.4, "slope_cm-1_per_GPa": 4.0, "kinetic_energy_and_motion": "O 68%, P 29%; bends P₄O₁₂ groups"}, {"frequency_cm-1": 557, "symmetry": "Ag", "allowed_in": "Raman", "gruneisen_parameter": 0.22, "slope_cm-1_per_GPa": 2.2, "kinetic_energy_and_motion": "O 79%, P 21%; bends P₄O₁₂ groups"}, {"frequency_cm-1": 561, "symmetry": "Bg", "allowed_in": "Raman", "gruneisen_parameter": 0.23, "slope_cm-1_per_GPa": 2.4, "kinetic_energy_and_motion": "O 82%, P 17%; bends P₄O₁₂ groups"}, {"frequency_cm-1": 567, "symmetry": "Au", "allowed_in": "infrared", "gruneisen_parameter": 0.07, "slope_cm-1_per_GPa": 0.7, "kinetic_energy_and_motion": "O 66%, P 33%; bends P₄O₁₂ groups"}, {"frequency_cm-1": 575, "symmetry": "Bu", "allowed_in": "infrared", "gruneisen_parameter": 0.16, "slope_cm-1_per_GPa": 1.6, "kinetic_energy_and_motion": "O 68%, P 30%; bends P₄O₁₂ groups"}, {"frequency_cm-1": 585, "symmetry": "Bg", "allowed_in": "Raman", "gruneisen_parameter": 0.13, "slope_cm-1_per_GPa": 1.4, "kinetic_energy_and_motion": "O 84%, P 16%; bends P₄O₁₂ groups"}, {"frequency_cm-1": 593, "symmetry": "Ag", "allowed_in": "Raman", "gruneisen_parameter": 0.19, "slope_cm-1_per_GPa": 2.0, "kinetic_energy_and_motion": "O 83%, P 16%; bends P₄O₁₂ groups"}, {"frequency_cm-1": 651, "symmetry": "Bg", "allowed_in": "Raman", "gruneisen_parameter": 0.23, "slope_cm-1_per_GPa": 2.7, "kinetic_energy_and_motion": "O 51%, P 48%; stretches P–O symmetrically"}, {"frequency_cm-1": 667, "symmetry": "Ag", "allowed_in": "Raman", "gruneisen_parameter": 0.26, "slope_cm-1_per_GPa": 3.2, "kinetic_energy_and_motion": "O 53%, P 47%; stretches P–O symmetrically"}, {"frequency_cm-1": 699, "symmetry": "Bu", "allowed_in": "infrared", "gruneisen_parameter": 0.09, "slope_cm-1_per_GPa": 1.1, "kinetic_energy_and_motion": "P 63%, O 36%; stretches P–O"}, {"frequency_cm-1": 700, "symmetry": "Au", "allowed_in": "infrared", "gruneisen_parameter": 0.23, "slope_cm-1_per_GPa": 3.0, "kinetic_energy_and_motion": "P 64%, O 36%; stretches P–O"}, {"frequency_cm-1": 724, "symmetry": "Bu", "allowed_in": "infrared", "gruneisen_parameter": 0.42, "slope_cm-1_per_GPa": 5.6, "kinetic_energy_and_motion": "P 52%, O 48%; stretches P–O"}, {"frequency_cm-1": 727, "symmetry": "Au", "allowed_in": "infrared", "gruneisen_parameter": 0.37, "slope_cm-1_per_GPa": 4.9, "kinetic_energy_and_motion": "O 51%, P 48%; stretches P–O"}, {"frequency_cm-1": 776, "symmetry": "Ag", "allowed_in": "Raman", "gruneisen_parameter": 0.36, "slope_cm-1_per_GPa": 5.1, "kinetic_energy_and_motion": "P 73%, O 27%; stretches P–O"}, {"frequency_cm-1": 800, "symmetry": "Bg", "allowed_in": "Raman", "gruneisen_parameter": 0.29, "slope_cm-1_per_GPa": 4.2, "kinetic_energy_and_motion": "P 73%, O 27%; stretches P–O"}, {"frequency_cm-1": 907, "symmetry": "Bg", "allowed_in": "Raman", "gruneisen_parameter": 0.3, "slope_cm-1_per_GPa": 4.9, "kinetic_energy_and_motion": "O 88%; stretches P–O antisymmetrically"}, {"frequency_cm-1": 907, "symmetry": "Ag", "allowed_in": "Raman", "gruneisen_parameter": 0.3, "slope_cm-1_per_GPa": 4.9, "kinetic_energy_and_motion": "O 87%; stretches P–O antisymmetrically"}, {"frequency_cm-1": 994, "symmetry": "Bu", "allowed_in": "infrared", "gruneisen_parameter": 0.22, "slope_cm-1_per_GPa": 3.9, "kinetic_energy_and_motion": "O 78%, P 22%; stretches P–O"}, {"frequency_cm-1": 1010, "symmetry": "Au", "allowed_in": "infrared", "gruneisen_parameter": 0.24, "slope_cm-1_per_GPa": 4.5, "kinetic_energy_and_motion": "O 74%, P 26%; stretches P–O"}, {"frequency_cm-1": 1012, "symmetry": "Bu", "allowed_in": "infrared", "gruneisen_parameter": 0.21, "slope_cm-1_per_GPa": 3.9, "kinetic_energy_and_motion": "O 77%, P 23%; stretches P–O"}, {"frequency_cm-1": 1020, "symmetry": "Au", "allowed_in": "infrared", "gruneisen_parameter": 0.2, "slope_cm-1_per_GPa": 3.7, "kinetic_energy_and_motion": "O 78%, P 22%; stretches P–O"}, {"frequency_cm-1": 1040, "symmetry": "Ag", "allowed_in": "Raman", "gruneisen_parameter": 0.31, "slope_cm-1_per_GPa": 5.9, "kinetic_energy_and_motion": "O 69%, P 31%; stretches P–O"}, {"frequency_cm-1": 1047, "symmetry": "Bg", "allowed_in": "Raman", "gruneisen_parameter": 0.36, "slope_cm-1_per_GPa": 6.9, "kinetic_energy_and_motion": "O 73%, P 27%; stretches P–O"}, {"frequency_cm-1": 1061, "symmetry": "Ag", "allowed_in": "Raman", "gruneisen_parameter": 0.13, "slope_cm-1_per_GPa": 2.5, "kinetic_energy_and_motion": "O 97%; stretches P–O"}, {"frequency_cm-1": 1070, "symmetry": "Bg", "allowed_in": "Raman", "gruneisen_parameter": 0.12, "slope_cm-1_per_GPa": 2.3, "kinetic_energy_and_motion": "O 91%; stretches P–O"}, {"frequency_cm-1": 1088, "symmetry": "Bu", "allowed_in": "infrared", "gruneisen_parameter": 0.22, "slope_cm-1_per_GPa": 4.4, "kinetic_energy_and_motion": "O 77%, P 23%; stretches P–O"}, {"frequency_cm-1": 1102, "symmetry": "Au", "allowed_in": "infrared", "gruneisen_parameter": 0.2, "slope_cm-1_per_GPa": 4.1, "kinetic_energy_and_motion": "O 78%, P 22%; stretches P–O"}, {"frequency_cm-1": 1103, "symmetry": "Bu", "allowed_in": "infrared", "gruneisen_parameter": 0.32, "slope_cm-1_per_GPa": 6.5, "kinetic_energy_and_motion": "O 77%, P 23%; stretches P–O"}, {"frequency_cm-1": 1104, "symmetry": "Au", "allowed_in": "infrared", "gruneisen_parameter": 0.3, "slope_cm-1_per_GPa": 6.1, "kinetic_energy_and_motion": "O 77%, P 23%; stretches P–O"}, {"frequency_cm-1": 1130, "symmetry": "Bg", "allowed_in": "Raman", "gruneisen_parameter": 0.3, "slope_cm-1_per_GPa": 6.2, "kinetic_energy_and_motion": "O 68%, P 32%; stretches P–O"}, {"frequency_cm-1": 1148, "symmetry": "Ag", "allowed_in": "Raman", "gruneisen_parameter": 0.31, "slope_cm-1_per_GPa": 6.4, "kinetic_energy_and_motion": "O 66%, P 34%; stretches P–O"}, {"frequency_cm-1": 1265, "symmetry": "Ag", "allowed_in": "Raman", "gruneisen_parameter": 0.29, "slope_cm-1_per_GPa": 6.6, "kinetic_energy_and_motion": "O 60%, P 40%; stretches P–O"}, {"frequency_cm-1": 1267, "symmetry": "Bu", "allowed_in": "infrared", "gruneisen_parameter": 0.19, "slope_cm-1_per_GPa": 4.3, "kinetic_energy_and_motion": "O 60%, P 40%; stretches P–O antisymmetrically"}, {"frequency_cm-1": 1268, "symmetry": "Bg", "allowed_in": "Raman", "gruneisen_parameter": 0.17, "slope_cm-1_per_GPa": 4.0, "kinetic_energy_and_motion": "O 59%, P 41%; stretches P–O antisymmetrically"}, {"frequency_cm-1": 1270, "symmetry": "Au", "allowed_in": "infrared", "gruneisen_parameter": 0.27, "slope_cm-1_per_GPa": 6.2, "kinetic_energy_and_motion": "O 58%, P 42%; stretches P–O antisymmetrically"}, {"frequency_cm-1": 1277, "symmetry": "Bu", "allowed_in": "infrared", "gruneisen_parameter": 0.24, "slope_cm-1_per_GPa": 5.7, "kinetic_energy_and_motion": "O 58%, P 42%; stretches P–O antisymmetrically"}, {"frequency_cm-1": 1293, "symmetry": "Ag", "allowed_in": "Raman", "gruneisen_parameter": 0.15, "slope_cm-1_per_GPa": 3.6, "kinetic_energy_and_motion": "O 59%, P 41%; stretches P–O antisymmetrically"}, {"frequency_cm-1": 1312, "symmetry": "Au", "allowed_in": "infrared", "gruneisen_parameter": 0.18, "slope_cm-1_per_GPa": 4.3, "kinetic_energy_and_motion": "O 60%, P 40%; stretches P–O antisymmetrically"}, {"frequency_cm-1": 1321, "symmetry": "Bg", "allowed_in": "Raman", "gruneisen_parameter": 0.25, "slope_cm-1_per_GPa": 6.0, "kinetic_energy_and_motion": "O 58%, P 42%; stretches P–O antisymmetrically"}], "bulk_modulus_GPa": 55, "percent_change_of_axes_for_1_percent_of_volume": {"a": 0.56, "b": 0.15, "c": 0.37}}, "structure": {"cell": {"a": 12.113, "b": 8.47, "c": 10.245, "beta": 119.44}, "sites": [["Mn", "4c", 0.25, 0.25, 0], ["Mn", "4e", 0, 0.5442, 0.25], ["P", "8f", 0.0091, 0.2335, 0.4782], ["P", "8f", 0.1938, 0.0069, 0.6943], ["O", "8f", 0.0343, 0.372, 0.4104], ["O", "8f", 0.0455, 0.257, 0.9189], ["O", "8f", 0.0792, 0.1128, 0.1525], ["O", "8f", 0.1378, 0.1354, 0.563], ["O", "8f", 0.2045, 0.423, 0.8229], ["O", "8f", 0.2282, 0.0775, 0.8406]], "relaxed_in": "r²SCAN+U (U = 1.7 eV on Mn)", "starting_structure": "a measured one from the Crystallography Open Database"}, "ground_state": {"method": "r²SCAN+U", "program": "dft", "energy_above_hull_meV_per_atom": 0, "magnetic_order": "ferrimagnetic", "kind_of_order_is_decided_in_this_method": false}, "notes_on_the_results": {"notes": ["The lines at 52 and 62 cm⁻¹ move too unevenly on the two sides to have a single slope. Squeezing and stretching give Grüneisen parameters of 10.99 and −0.35 at 52 cm⁻¹; 8.90 and 2.37 at 62 cm⁻¹. Any other figure for such a line is the mean of the two sides', and counts as no value.", "A separate calculation of its harmonic spectrum, by frozen waves, found no imaginary mode at its own wavevectors.", "The remaining notes are on the crystal's structure and ground state.", "The magnetic order is undecided, since the lowest states are too close to rank with confidence.", "The gap depends on the order: in r²SCAN+U and on the same k-points, another state, with opposed spins and no net moment, has a gap that is 0.14 eV wider."]}, "run_times": {"this_property": ["r²SCAN+U relaxation in a fixed cell, 11 runs (36 atoms, 100 k-points, spin-polarised): from 95 s (4 steps) to 3.1 min (8 steps) on 16 vCPUs (AMD EPYC), summing to 29 min.", "r²SCAN+U finite-difference Γ-point phonons with their ground state, 3 runs (36 atoms, 18 k-points, spin-polarised): 18 to 24 min each on 16 vCPUs (AMD EPYC), summing to 63 min.", "Together these used 24 vCPU-hours."]}}